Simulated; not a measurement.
{"formula": "Sm2Ti2O5S2", "space_group": "I4/mmm", "property": "point defect", "of": {"defect": "Nb on Ti's site"}, "method": {"name": "r²SCAN supercell at one k-point, searched from several starting structures in PBEsol, relaxed in VASP, given its energies by single points in our DFT code, corrected for its size, and set against HSE06's band edges", "program": "VASP 6.6.1 for the supercells' structures, with our DFT code for their energies, our DFT code for the band edges and the permittivity, and pydefect 0.10.1 for the correction", "known_error": "Twenty donors' levels were 0.15 eV from measured ones on average, but the seven deeper than 0.1 eV were 0.4 off and the worst 1.4; formation energies were 0.5 eV off for Schottky and Frenkel pairs, nearly all in halides, and a like calculation of neutral oxygen vacancies was 0.8 eV off. All those tests but the oxygen vacancies' had VASP's energies for the supercells, and not our DFT code's. The cells weren't relaxed again in our DFT code, which would usually change the energies only slightly."}, "notes": ["Charges from +1 to −1 were calculated, in a supercell of 99 atoms whose images lie 11.4 Å apart. There, at one mean-value k-point, away from Γ, VASP relaxed ten defect structures with PBEsol, and then, with r²SCAN, the best at each charge that the defect held. A relaxation stops, often at its first step in the second functional, once it is predicted to gain under 4 meV more in the first or 8 meV in the second, and that gain is counted. One that runs out of steps may have up to 50 meV left. The size correction (after Kumagai and Oba) uses a static permittivity of 24 to 59 by axis.", "Aligned by the mean electrostatic potential, HSE06's valence-band top lies 0.36 eV below r²SCAN's, and its conduction-band bottom 0.46 eV above r²SCAN's, whose gap is 1.15 eV with the supercell's settings. The 4f electrons of Sm are held in the core, so any band edge, level or trapping that they would bring is left out. Unless it is said below, a deep level stays put while those edges move, so its depth changes by that edge's shift.", "The competing phases have Sm only as trivalent, so a real phase with another valence could raise the defect's least cost.", "Only the nearest neighbours are listed, so longer bonds may be left out.", "The remaining notes are on the crystal's structure and ground state.", "Sm is calculated as trivalent, with its 4f electrons held in the core, so their moment and levels are left out. Its PAW file is pslibrary's, regenerated with an added f projector that was set by agreement with VASP.", "Sm's empty 4f level may really lie below the conduction band, and narrow the gap.", "The gap in r²SCAN is typically 20 to 30% too narrow, by our tests."], "caution": "Some of these results are doubtful; see the notes after them.", "structure": {"cell": {"a": 3.816, "c": 23.136}, "sites": [["Sm", "4e", 0, 0, 0.3344], ["Ti", "4e", 0, 0, 0.0776], ["O", "2a", 0, 0, 0], ["O", "8g", 0, 0.5, 0.0972], ["S", "4e", 0, 0, 0.2038]], "relaxed_in": "r²SCAN", "starting_structure": "a measured one from the Crystallography Open Database"}, "values": {"host_band_gap_eV": 1.98, "stable_charges": [1, 0], "further_charges_may_be_stable": true, "transition_levels": [{"charges": "+1/0", "above_valence_band_eV": 1.97, "below_conduction_band_eV": 0.01, "kind": "shallow donor"}], "formation_energy_with_fermi_level_at_valence_band_top_eV": {"+1": -1.38, "0": 0.58}, "formation_energy_with_fermi_level_in_mid_gap_eV": -0.4, "growth_for_these_energies": {"favours_the_defect": "most", "chemical_potentials_from_elements_at_0_K_eV": {"Nb": -1.24, "Ti": -2.5}, "in_equilibrium_with": ["solid Nb₂S₃ from our own calculations", "solid SmNbO₄ from the Materials Project", "solid Sm₂O₂S from the Materials Project"]}}, "ground_state": {"method": "r²SCAN", "program": "our DFT code", "energy_above_hull_meV_per_atom": 0, "magnetic_order_without_4f_moments": "none"}, "notes_on_the_results": {"notes": ["The formation energies and levels are from single points in our DFT code with r²SCAN, at the same k-point, on the structures that VASP relaxed: the perfect cell's and the defect's at charges of +1 and 0. The elements' energies are our DFT code's too, as the chemical potentials are. The structures, the spins, the orbitals that decide which states count and the band masses are VASP's. So are r²SCAN's own gap and band edges above. Our DFT code holds the 4f electrons of Sm in the core too, with an f projector that was set by agreement with VASP.", "The level (+1/0) is shallow: no deeper state of its electron was found by a search that began in PBEsol, and a hydrogen-like model with a calculated band mass of 0.88 free-electron masses binds it by under 0.01 eV.", "At a charge of +1, it has 5 O at 1.84 to 1.98 Å, where Ti had 5 O at 1.80 to 1.96 Å.", "Where Nb has a partly filled d or f shell, its levels are less sure, since r²SCAN misplaces such a shell. At a charge of −1 the extra electrons spread widely from each of the search's usual starting structures that settled in PBEsol, whose conduction band lies too low. So four distorted starting structures were relaxed again at a k-point where that band lies 0.45 eV higher. None gave a settled structure with those electrons localised in the gap. A DX centre isn't ruled out.", "O₂ is taken as no richer than at 1000 K and 1 bar, and all else is at 0 K. With the Fermi level less than 1.38 eV above the valence-band top its energy is below zero, so it would form until it had pushed the Fermi level back."]}, "run_times": {"this_property": ["Our DFT code, r²SCAN single point (11 atoms, 49 k-points): 6 s on 4 vCPUs (AMD EPYC).", "Our DFT code, HSE06 single point with band energies (11 atoms, 147 k-points, bands at 1 k-point): 1.9 min on 16 vCPUs (AMD EPYC).", "Our DFT code, r²SCAN single point with band energies (11 atoms, 144 k-points, bands at 4 k-points): 11 s on 4 vCPUs (AMD EPYC).", "Our DFT code, r²SCAN DFPT Γ-point phonons, permittivity and Born charges with their ground state (11 atoms, 128 k-points, 512-point k-mesh for the field's response in a reduced basis, 1,536-point k-mesh for the sum of the electric susceptibility): 7.8 min on 16 vCPUs (AMD EPYC).", "pydefect, finite-size charge corrections, 12 runs: 2 to 4 s each on 4 vCPUs (Intel Xeon), summing to 29 s.", "Our DFT code, r²SCAN single point, 3 runs (99 atoms, 1 k-point): from 46 s (spin-polarised) to 63 s on 16 vCPUs (Intel Xeon), summing to 2.8 min.", "Its runs, timed or not, include those on the perfect crystal, and any on an element, but not those behind its hull of competing phases."]}}